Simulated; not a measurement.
{"formula": "BaMgPd2Ga2", "space_group": "P-3m1", "property": "electric field gradients and quadrupole couplings", "method": {"name": "r²SCAN", "program": "dft", "known_error": "In our tests on 74 crystals, 83 quadrupole couplings of various elements lay typically 10% from the measured ones, and within 25% four times in five, though small ones can be far off."}, "caution": "Some of these results are doubtful; see the notes after them.", "values": {"sites": null}, "structure": {"cell": {"a": 4.419, "c": 7.766}, "sites": [["Ba", "1a", 0, 0, 0], ["Mg", "1b", 0, 0, 0.5], ["Pd", "2d", "1/3", "2/3", 0.3656], ["Ga", "2d", "1/3", "2/3", 0.6959]], "relaxed_in": "r²SCAN", "starting_structure": "a calculated one from the Alexandria database"}, "ground_state": {"method": "r²SCAN", "program": "dft", "energy_above_hull_meV_per_atom": 0, "magnetic_order": "none"}, "notes_on_the_results": {"notes": ["The gradients are for atoms at rest. Vzz is the tensor's principal value of largest size, in 10²¹ V/m², and η its asymmetry. C_Q is the size of eQVzz/h, for ⁶⁹Ga, which has spin 3/2 and Q = +171 mb (Stone, IAEA, INDC(NDS)-0833, 2021). None is given as a value, since a gradient at Ga didn't settle.", "The gradient at Ga didn't settle, since its Vzz of about +0.36 changes by 0.14 on a coarser mesh of k-points.", "Vzz at other sites: Ba −7.02, Mg +2.24, Pd +0.51. Vzz at Pd is unsure, since it changes much with the k-points.", "At another element's site that isn't called unsure, a coarser mesh of k-points may change the gradient by up to a quarter, or by 0.04 × 10²¹ V/m² where it is small."]}, "run_times": {"this_property": ["r²SCAN single point with electric field gradients (6 atoms, 3,600 k-points): 28 s on 16 vCPUs (AMD EPYC).", "r²SCAN single point with electric field gradients (6 atoms, 1,800 k-points): 33 s on 4 vCPUs (AMD EPYC).", "Together these used 9.7 vCPU-minutes."]}}